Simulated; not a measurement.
{"formula": "Sr2Au15Sn2", "space_group": "R-3m", "property": "electric field gradients and quadrupole couplings", "method": {"name": "r²SCAN", "program": "dft", "known_error": "These runs use's own PAW data, which differ from the ground state's."}, "notes": ["The gradients are for atoms at rest. Vzz is the tensor's principal value of largest size. A coupling is the size of eQVzz/h, for the isotope's tabulated quadrupole moment Q (Stone, IAEA, INDC(NDS)-0833, 2021). A site's number counts its element's sites in the structure's order.", "Spin–orbit coupling is left out, which can move the gradients at and beside Au and Sn. In our tests it moved some heavy elements' by next to nothing, and Bi's in Bi₂Se₃ by over half."], "caution": "Some of these results are doubtful; see the notes after them.", "structure": {"cell": {"a": 9.869, "c": 13.916}, "sites": [["Sr", "6c", 0, 0, 0.3499], ["Au", "9d", 0.5, 0, 0.5], ["Au", "18f", 0.3299, 0, 0], ["Au", "18h", 0.1637, 0.8363, 0.4976], ["Sn", "6c", 0, 0, 0.1011]], "relaxed_in": "r²SCAN", "starting_structure": "a calculated one from the Alexandria database"}, "values": {"sites": {"Sr": {"Vzz_1e21_V_per_m2": 3.74, "asymmetry": 0.0, "isotope": "87Sr", "quadrupole_coupling_size_MHz": 27.6, "highest_NQR_line_MHz": 4.59}, "Au1": {"Vzz_1e21_V_per_m2": -14.8, "asymmetry": 0.52, "Vzz_axis": "at right angles to c", "isotope": "197Au", "quadrupole_coupling_size_MHz": 196, "highest_NQR_line_MHz": 102}, "Au2": {"Vzz_1e21_V_per_m2": -22.5, "asymmetry": 0.29, "Vzz_axis": "along c", "isotope": "197Au", "quadrupole_coupling_size_MHz": 298, "highest_NQR_line_MHz": 151}, "Au3": {"Vzz_1e21_V_per_m2": -17.9, "asymmetry": 0.65, "Vzz_axis": "at right angles to c", "isotope": "197Au", "quadrupole_coupling_size_MHz": 237, "highest_NQR_line_MHz": 126}, "Sn": {"Vzz_1e21_V_per_m2": -19.7, "asymmetry": 0.0}}}, "ground_state": {"method": "r²SCAN", "program": "dft", "energy_above_hull_meV_per_atom": 25, "magnetic_order": "none"}, "notes_on_the_results": {"notes": ["By Löwdin's projections in the DFT code, Au1's d orbitals hold 9.72 electrons, and dxy + dx²−y² − (dxz + dyz)/2 − dz² is 0.00, with z along the axis of Vzz; Au2's d orbitals hold 9.76 electrons, and dxy + dx²−y² − (dxz + dyz)/2 − dz² is +0.04, with z along the axis of Vzz; Au3's d orbitals hold 9.72 electrons, and dxy + dx²−y² − (dxz + dyz)/2 − dz² is +0.02, with z along the axis of Vzz. These counts move charge from anions to cations, so they compare only between sites with like neighbours, and to about 0.03 electron. A positive imbalance makes Vzz more positive, but uneven p orbitals, which aren't counted, often outweigh it.", "The gradient at Au1, Au2 and Au3 is less sure than the known error says. Those of linear gold(I) were 11 to 38% too small, and those of square-planar gold(III) up to 1.9 mm/s off, most of all where the measured one is near zero.", "At Sr and Sn, a coarser mesh of k-points may change the gradient by up to a quarter, or by 0.04 × 10²¹ V/m² where it is small."]}, "run_times": {"this_property": ["r²SCAN single point with electric field gradients (19 atoms, 9×9×9 k-mesh): 42 s on 16 vCPUs (Intel Xeon).", "r²SCAN single point with electric field gradients on a coarser k-mesh as a check (19 atoms, 256 k-points): 2.4 min on 4 vCPUs (Intel Xeon).", "r²SCAN single point (19 atoms, 256 k-points): 48 s on 16 vCPUs (Intel Xeon).", "Together these used 34 vCPU-minutes."]}}